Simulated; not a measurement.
{"material": "amorphous SiO₂/largely crystalline HfO₂ with an oxide layer of 50% Tb and 50% W", "family": "dipole layers between amorphous silica and largely crystalline hafnia", "design": {"dopant": "W", "codopant": "Tb", "share": 50}, "added_cations_1e14_per_cm2": {"Tb": 3.63, "W": 3.63}, "method": "Learned potentials made this structure. NEP89 quenched the two films, and PET-MAD relaxed them, and then, with every mass set to 25 u, melted the middle of the stack at 5000 K, held it at 3200 K for 4.5 ps, cooled it to 1400 K in 9 ps and then to 100 K, and relaxed it. r²SCAN in our DFT code at 500 eV (PAW, Γ point, dipole correction) then relaxed it for up to 12 steps, towards 0.12 eV/Å. Atoms tagged 0 stayed where the potentials put them, and those tagged 2 moved as one body. The undoped stacks' and crystalline oxides' values were calculated beforehand in our DFT code, with the same PAW files. A threshold shift is the vacuum step of a blank, which is the same stack with a layer of HfO₂, less this stack's. The learned potential is poor for open 4f shells, so it melted Y in place of Tb, and only the DFT relaxation tells the two apart. There Tb is trivalent, with its 4f electrons held in the core, so their levels are left out of the gap.", "check_against_measurements": "This method missed its check: for six elements, differences between mean shifts were 0.32 V off, where 0.25 was allowed and predicting no change gives 0.44. That supports a large change's direction, and not its size. The other quantities are unchecked. No measured shift was compared for Tb. No measured shift was compared for W.", "limits": "There is no silicon channel, gate metal or fixed charge, and the layer was put at the interface by hand. The potentials have no explicit long-range electrostatics. PET-MAD's energies favour large dipoles more than r²SCAN's do, so it probably exaggerates differences between layers. The slab's free faces can set its gap. The melt's height is fixed by an assumed volume for each oxide, which the added thickness mostly repeats.", "note": "This is one small glass. Its step scatters from glass to glass by 0.6 to 1.2 V, depending on the layer, so only the mean of many is a prediction. A state's shares are as our DFT code divides it among the atoms, and another division would give other shares.", "caution": "Some of these results are doubtful; see the notes after them.", "zero_of_the_shifts": "The blank only adds HfO₂ to HfO₂, which should shift nothing, yet its vacuum step lies 0.26 ± 0.05 V from that of the stack with no layer, for an unknown cause. So the zero of these shifts is unsure by about that much, and those from the blank were mostly more negative than the measured ones. This layer's mean shift is negative from the blank and positive from the stack with no layer, so the calculation doesn't show which way it moves a threshold.", "threshold_shift_of_all_cells_V": {"mean": -0.208, "standard_error": 0.063, "cells": 125, "mean_from_the_stack_with_no_layer": 0.048}, "r2SCAN": {"vacuum_step_hafnia_less_silica_eV": -0.385, "slab_gap_eV": 2.534, "highest_filled_state_shares": {"O": 0.94, "Si": 0.0, "Hf": 0.06, "Tb": 0.0, "W": 0.0}, "lowest_empty_state_shares": {"O": 0.41, "Si": 0.0, "Hf": 0.03, "Tb": 0.01, "W": 0.54}, "threshold_shift_V": -0.069, "largest_force_left_eV_per_angstrom": 0.054, "dopants": {"Tb": {"effective_coordination_number": 5.54, "oxygen_bond_angstrom": 2.289, "share_of_its_oxygens_on_Si": 0.36, "share_of_its_oxygens_on_Hf": 0.59}, "W": {"effective_coordination_number": 4.32, "oxygen_bond_angstrom": 1.816, "share_of_its_oxygens_on_Si": 0.12, "share_of_its_oxygens_on_Hf": 0.65}}, "Si_O_Si_bridges": 43, "oxygens_on_one_Si": 10, "O_O_bonds": 0}, "structure_from_the_learned_potentials": {"cell_angstrom": [10.5, 10.5, 30.0], "elements": "O O Si Si Si O O O Si O O Si O O Si O Si O Si Si O O O O O Si O Si O O O O Si O Si Si O O Si O O O O Si O O O O O O Si O O Si O O O O O O Si O Si O Si Si O O O Si Si O O O O O O O Hf O O Hf O Hf O Hf Hf O Hf O Hf Hf O O Hf O O O Hf O O O O O O Hf O O Hf O O Hf O O Hf O Hf O Hf O Hf Hf Hf O Hf O Hf O O O Hf O O O O O O O O O Hf O O Hf Tb W Tb W O O O O Tb W O O O O Tb O O O O O O O O W O O", "tags": "11100011100110011011101000011110000000100010011110101111001111101011100022111121112122111221121122212221122111211111211112212211121212112211111211111111111111111111111111", "positions_angstrom": [[1.767, 2.177, 10.224], [8.562, 9.437, 10.889], [0.606, 6.355, 10.889], [5.177, 0.056, 6.785], [10.236, 8.836, 7.171], [8.065, 0.122, 8.484], [10.442, 4.151, 13.94], [0.948, 9.337, 13.742], [7.27, 9.565, 11.893], [1.141, 4.42, 7.564], [4.697, 5.555, 5.604], [0.902, 3.819, 12.675], [9.473, 10.245, 15.06], [2.021, 5.082, 5.2], [1.091, 3.98, 5.998], [6.766, 0.178, 15.354], [1.692, 9.079, 12.272], [6.965, 6.523, 6.748], [9.175, 10.176, 9.576], [4.54, 4.151, 9.111], [1.039, 6.316, 9.326], [5.476, 10.496, 8.348], [7.929, 6.616, 9.167], [4.266, 1.364, 6.386], [8.49, 2.088, 6.755], [3.159, 6.142, 5.73], [2.283, 10.496, 5.414], [5.496, 0.433, 9.893], [1.073, 4.968, 11.577], [2.425, 3.423, 13.021], [3.218, 5.017, 9.406], [9.384, 10.019, 6.375], [2.674, 8.983, 5.928], [4.204, 9.258, 6.506], [2.622, 1.268, 6.398], [8.585, 3.684, 6.411], [8.774, 4.814, 7.592], [2.877, 6.382, 7.317], [2.939, 1.622, 9.262], [6.706, 0.15, 6.179], [2.934, 7.616, 5.046], [1.292, 8.655, 6.76], [9.868, 1.06, 10.071], [8.154, 0.487, 6.906], [1.854, 2.555, 5.82], [7.177, 8.29, 12.925], [3.912, 2.745, 8.636], [7.342, 0.393, 12.803], [5.323, 4.053, 10.497], [9.471, 7.399, 6.978], [6.658, 3.205, 10.859], [7.084, 4.106, 5.821], [7.007, 6.085, 11.666], [0.64, 1.33, 11.014], [5.99, 9.751, 10.89], [5.229, 6.568, 13.501], [10.009, 3.853, 5.565], [5.543, 4.683, 7.968], [1.217, 7.687, 11.597], [9.511, 6.288, 11.098], [8.102, 5.744, 10.53], [7.568, 5.862, 14.372], [0.014, 8.952, 15.028], [2.164, 1.002, 7.958], [6.892, 6.692, 13.153], [2.068, 5.464, 8.381], [7.934, 4.114, 10.344], [3.908, 0.71, 10.192], [6.447, 1.756, 10.121], [8.352, 6.4, 7.61], [6.032, 5.204, 6.494], [10.206, 9.215, 8.751], [9.38, 3.233, 23.309], [1.874, 10.094, 22.69], [9.848, 1.972, 21.018], [9.236, 1.484, 16.87], [4.435, 0.394, 18.1], [0.301, 3.709, 16.39], [3.316, 8.494, 23.139], [7.093, 0.511, 20.433], [7.575, 2.758, 18.958], [1.013, 8.15, 18.212], [9.958, 8.577, 24.954], [5.912, 3.641, 22.204], [1.904, 1.499, 24.615], [3.085, 1.457, 22.952], [3.255, 2.854, 14.656], [4.988, 5.625, 22.121], [6.757, 4.596, 19.315], [4.134, 3.276, 23.105], [8.691, 1.314, 23.105], [5.725, 1.453, 19.245], [7.082, 0.383, 17.981], [6.815, 4.65, 23.85], [6.023, 10.261, 22.046], [2.053, 1.693, 21.234], [9.77, 6.927, 23.068], [7.217, 7.64, 24.88], [5.942, 6.514, 23.929], [7.77, 4.896, 17.099], [9.885, 10.069, 22.814], [1.509, 3.449, 22.816], [1.985, 8.545, 24.769], [6.739, 1.881, 22.646], [9.755, 8.252, 19.576], [0.631, 6.82, 24.529], [1.728, 6.709, 22.83], [5.736, 3.204, 17.363], [7.966, 9.32, 19.419], [2.584, 4.72, 21.005], [1.897, 4.924, 24.838], [3.862, 9.429, 19.266], [5.214, 3.66, 14.703], [6.685, 2.99, 12.44], [6.344, 1.709, 13.881], [7.733, 6.432, 19.63], [8.724, 5.137, 23.07], [3.058, 7.734, 18.274], [0.929, 3.466, 20.902], [2.406, 4.95, 18.294], [3.142, 6.267, 19.834], [3.028, 5.07, 23.13], [0.516, 3.282, 24.51], [5.861, 8.667, 19.48], [8.387, 8.437, 23.475], [9.9, 1.317, 24.797], [9.803, 6.133, 19.633], [10.056, 4.978, 21.373], [7.577, 8.79, 21.362], [7.384, 10.23, 23.473], [6.073, 7.188, 20.91], [9.921, 5.108, 24.85], [5.175, 5.876, 19.49], [5.401, 8.285, 22.692], [7.402, 6.706, 22.487], [3.656, 7.933, 20.968], [3.946, 6.66, 24.19], [4.312, 10.418, 23.377], [7.614, 2.856, 15.171], [9.88, 7.535, 14.807], [9.377, 2.103, 18.948], [4.54, 0.409, 20.703], [10.337, 4.077, 19.036], [0.692, 10.167, 24.403], [10.214, 2.026, 14.844], [6.502, 4.068, 16.057], [9.517, 5.671, 15.625], [1.566, 3.532, 17.669], [1.047, 9.062, 16.3], [5.426, 5.78, 16.282], [2.944, 5.225, 14.951], [1.203, 6.802, 19.828], [0.616, 0.022, 20.85], [8.089, 10.492, 16.515], [0.212, 2.315, 12.267], [4.4, 1.224, 14.201], [1.243, 2.154, 18.799], [7.464, 4.426, 21.189], [2.967, 10.007, 14.761], [2.949, 2.93, 16.699], [9.505, 0.16, 19.205], [1.83, 9.719, 19.281], [8.352, 8.863, 17.18], [3.726, 7.97, 15.48], [1.199, 10.369, 11.411], [1.764, 1.427, 14.885], [5.36, 3.217, 20.221], [4.277, 6.369, 15.036], [10.325, 6.511, 17.598], [3.193, 9.201, 12.788]]}, "structure_after_r2SCAN": {"cell_angstrom": [10.5, 10.5, 30.0], "elements": "O O Si Si Si O O O Si O O Si O O Si O Si O Si Si O O O O O Si O Si O O O O Si O Si Si O O Si O O O O Si O O O O O O Si O O Si O O O O O O Si O Si O Si Si O O O Si Si O O O O O O O Hf O O Hf O Hf O Hf Hf O Hf O Hf Hf O O Hf O O O Hf O O O O O O Hf O O Hf O O Hf O O Hf O Hf O Hf O Hf Hf Hf O Hf O Hf O O O Hf O O O O O O O O O Hf O O Hf Tb W Tb W O O O O Tb W O O O O Tb O O O O O O O O W O O", "tags": "11100011100110011011101000011110000000100010011110101111001111101011100022111121112122111221121122212221122111211111211112212211121212112211111211111111111111111111111111", "positions_angstrom": [[1.773, 2.212, 10.187], [8.582, 9.418, 10.867], [0.67, 6.402, 10.861], [5.177, 0.056, 6.785], [10.236, 8.836, 7.171], [8.065, 0.122, 8.484], [10.675, 4.293, 13.919], [1.142, 9.37, 13.717], [7.297, 9.549, 11.875], [1.141, 4.42, 7.564], [4.697, 5.555, 5.604], [1.08, 3.904, 12.634], [9.738, 10.422, 15.024], [2.021, 5.082, 5.2], [1.091, 3.98, 5.998], [7.061, 0.373, 15.403], [1.775, 9.141, 12.206], [6.965, 6.523, 6.748], [9.185, 10.189, 9.575], [4.548, 4.148, 9.116], [1.056, 6.36, 9.289], [5.476, 10.496, 8.348], [7.968, 6.624, 9.172], [4.266, 1.364, 6.386], [8.49, 2.088, 6.755], [3.159, 6.142, 5.73], [2.283, 10.496, 5.414], [5.499, 0.423, 9.897], [1.253, 5.06, 11.544], [2.594, 3.46, 12.956], [3.218, 5.004, 9.399], [9.384, 10.019, 6.375], [2.674, 8.983, 5.928], [4.204, 9.258, 6.506], [2.622, 1.268, 6.398], [8.585, 3.684, 6.411], [8.774, 4.814, 7.592], [2.877, 6.382, 7.317], [2.95, 1.628, 9.255], [6.706, 0.15, 6.179], [2.934, 7.616, 5.046], [1.292, 8.655, 6.76], [9.856, 1.081, 10.096], [8.154, 0.487, 6.906], [1.854, 2.555, 5.82], [7.242, 8.261, 12.89], [3.93, 2.742, 8.628], [7.384, 0.371, 12.785], [5.348, 4.045, 10.493], [9.471, 7.399, 6.978], [6.702, 3.2, 10.812], [7.084, 4.106, 5.821], [7.105, 6.023, 11.676], [0.648, 1.394, 11.008], [6.01, 9.736, 10.877], [5.333, 6.553, 13.474], [10.009, 3.853, 5.565], [5.543, 4.683, 7.968], [1.236, 7.761, 11.545], [9.586, 6.218, 11.083], [8.167, 5.709, 10.505], [7.669, 5.853, 14.383], [0.212, 9.081, 15.026], [2.164, 1.002, 7.958], [6.986, 6.665, 13.145], [2.068, 5.464, 8.381], [7.965, 4.098, 10.248], [3.908, 0.709, 10.188], [6.45, 1.744, 10.104], [8.352, 6.4, 7.61], [6.032, 5.204, 6.494], [10.206, 9.215, 8.751], [9.858, 3.404, 23.284], [2.353, 10.265, 22.666], [10.292, 2.152, 21.024], [9.568, 1.641, 16.89], [4.85, 0.571, 18.115], [0.669, 3.844, 16.378], [3.795, 8.665, 23.114], [7.541, 0.7, 20.437], [7.963, 2.928, 18.902], [1.42, 8.309, 18.188], [10.437, 8.748, 24.929], [6.394, 3.821, 22.178], [2.383, 1.67, 24.59], [3.564, 1.628, 22.928], [3.49, 2.925, 14.586], [5.463, 5.802, 22.1], [7.144, 4.771, 19.229], [4.612, 3.447, 23.08], [9.17, 1.486, 23.08], [6.129, 1.628, 19.27], [7.449, 0.529, 18.014], [7.294, 4.821, 23.825], [6.493, 10.428, 22.041], [2.518, 1.875, 21.209], [10.249, 7.098, 23.043], [7.696, 7.812, 24.856], [6.42, 6.685, 23.904], [8.081, 5.111, 17.01], [10.364, 10.24, 22.789], [1.988, 3.62, 22.791], [2.464, 8.716, 24.744], [7.223, 2.072, 22.632], [10.201, 8.402, 19.508], [1.11, 6.991, 24.504], [2.207, 6.88, 22.806], [6.107, 3.463, 17.309], [8.408, 9.48, 19.414], [3.045, 4.903, 20.985], [2.376, 5.096, 24.814], [4.289, 9.597, 19.261], [5.465, 3.726, 14.688], [6.835, 3.012, 12.387], [6.567, 1.784, 13.883], [8.161, 6.619, 19.572], [9.203, 5.308, 23.045], [3.489, 7.9, 18.242], [1.411, 3.648, 20.883], [2.838, 5.05, 18.271], [3.57, 6.441, 19.796], [3.507, 5.241, 23.105], [0.995, 3.453, 24.485], [6.293, 8.86, 19.515], [8.866, 8.608, 23.45], [10.379, 1.488, 24.772], [10.226, 6.274, 19.606], [10.519, 5.15, 21.35], [8.072, 8.954, 21.341], [7.863, 10.402, 23.448], [6.548, 7.331, 20.886], [10.4, 5.279, 24.825], [5.597, 6.068, 19.455], [5.88, 8.456, 22.667], [7.882, 6.88, 22.464], [4.071, 8.092, 20.956], [4.425, 6.832, 24.166], [4.791, 10.589, 23.352], [7.918, 3.006, 15.101], [9.989, 7.702, 14.818], [9.765, 2.292, 18.986], [4.97, 0.582, 20.715], [10.738, 4.228, 19.02], [1.171, 10.338, 24.378], [10.469, 2.196, 14.866], [6.83, 4.27, 15.926], [9.851, 5.798, 15.664], [1.973, 3.651, 17.626], [1.29, 9.189, 16.255], [5.61, 5.928, 16.25], [3.107, 5.216, 14.96], [1.624, 6.942, 19.765], [1.076, 0.21, 20.83], [8.417, 10.662, 16.538], [0.304, 2.426, 12.25], [4.627, 1.302, 14.119], [1.641, 2.313, 18.796], [7.899, 4.623, 21.103], [3.179, 10.077, 14.628], [3.297, 2.968, 16.643], [9.924, 0.339, 19.204], [2.259, 9.878, 19.227], [8.732, 9.032, 17.174], [3.806, 8.013, 15.395], [1.206, 10.438, 11.413], [2.012, 1.514, 14.838], [5.782, 3.408, 20.198], [4.407, 6.41, 15.028], [10.739, 6.633, 17.551], [3.305, 9.271, 12.624]]}, "notes_on_the_results": {"known_limit": "Where our DFT code holds a lanthanide's 4f shell in the core, it uses pslibrary's PAW files with an added f projector. That projector was set by agreement with VASP, so a repeat in VASP isn't wholly independent. "}, "run_times": ["melt and quench of 2 cells with the learned potential PET-MAD, 64 runs (170 atoms): 2,822 to 5,839 s each on 4 vCPUs (AMD EPYC, Intel Xeon).", "r²SCAN relaxation in our DFT code, 128 runs (170 atoms): 163 to 1,241 s each on 16 vCPUs (AMD EPYC, Intel Xeon).", "HSE06 single point in our DFT code, 3 runs (170 atoms): 606 to 1,069 s each on 16 vCPUs (AMD EPYC, Intel Xeon)."]}